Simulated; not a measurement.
{"formula": "MgInTiS4", "space_group": "Imma", "property": "orbital make-up of the electronic states", "method": {"name": "r²SCAN, with Löwdin's projections of the states", "program": "our DFT code", "known_error": "In our tests on 61 crystals, our DFT code and VASP agreed within 0.05 eV on a centre and 1 point on a share nine times in ten, but another choice of orbitals often changes a share by 10 to 60% of itself, and typically moves a centre by 0.1 eV, or by 0.3 for an early metal's d and 0.7 for a metal's p."}, "notes": ["Our DFT code projects the states on free atoms' orbitals, made orthogonal by Löwdin's method, and our own script averages over energy, so counts and shares are approximate.", "A shell's centre is the mean energy of the middle 80% of its filled states, over all its element's atoms, and its marks are the means around their 10% and 90% points. Its count includes its share of the bonds, so a formally empty shell has one too.", "Energies are from the valence-band top, and states are counted down to −17 eV. A shell may have gaps between its marks, so its centre is a mean and needn't be a level. Weight in a distant band can pull a mark far out, and the centre too.", "The shares of the highest filled and the lowest empty state are means over any states that are degenerate with them. Those within 0.3 eV can differ, since a flatter band nearby can outweigh that state.", "The rest of the states lies in shells that aren't named, such as most elements' outer s, or in no orbital, as between the atoms. Most metals' empty p shells aren't projected on, so their neighbours' counts and shares take in part of that weight.", "These states are calculated without spin–orbit coupling, which would split In 5p.", "The remaining notes are on the crystal's structure and ground state.", "r²SCAN can choose the wrong magnetic order, or give one to a crystal that really has none."], "caution": "The crystal's structure or ground state is in some doubt; see the notes after the results.", "values": {"filled_shells": {"In 5s": {"electrons_per_atom": 0.9, "centre_eV": -7.24, "lower_mark_eV": -14.0, "upper_mark_eV": -3.9}, "In 5p": {"electrons_per_atom": 1.6, "centre_eV": null, "lower_mark_eV": null, "upper_mark_eV": -3.0}, "Ti 3d": {"electrons_per_atom": 2.5, "centre_eV": -2.53, "lower_mark_eV": null, "upper_mark_eV": -0.1}, "S 3p": {"electrons_per_atom": 4.9, "centre_eV": -3.43, "lower_mark_eV": -5.5, "upper_mark_eV": -1.9}}, "shares_within_0.3_eV_of_the_valence_band_top_percent": {"Ti 3d": 80, "S 3p": 12, "In 5s": 3, "In 5p": 1, "the rest": 4}, "shares_within_0.3_eV_of_the_conduction_band_bottom_percent": {"Ti 3d": 78, "S 3p": 9, "In 5s": 7, "the rest": 5}, "shares_of_the_highest_filled_state_percent": {"Ti 3d": 84, "S 3p": 12, "In 5p": 1, "the rest": 3}, "shares_of_the_lowest_empty_state_percent": {"Ti 3d": 84, "In 5s": 4, "S 3p": 4, "the rest": 8}}, "structure": {"cell": {"a": 7.332, "b": 7.536, "c": 10.797}, "sites": [["Mg", "4e", 0, 0.25, 0.6259], ["In", "4a", 0, 0, 0], ["Ti", "4c", 0.25, 0.25, 0.25], ["S", "8h", 0, 0.0204, 0.2463], ["S", "8i", 0.2427, 0.25, 0.0171]], "relaxed_in": "r²SCAN", "starting_structure": "a calculated one from the Materials Project"}, "ground_state": {"method": "r²SCAN", "program": "our DFT code", "energy_above_hull_meV_per_atom": 55, "magnetic_order": "antiferromagnetic"}, "notes_on_the_results": {"notes": ["Part of In 5p lies far down, among the s bands, which pull its lower mark down to −13.7 eV, and can pull its centre too, which comes out at −7.63 eV, so neither is given as a value.", "Part of Ti 3d lies far down, among the s bands, which pull its lower mark down to −7.1 eV, so that isn't given as a value.", "The remaining notes are on the crystal's structure and ground state.", "Calculated moments can open a gap as narrow as this crystal's in one that is really a metal, as r²SCAN's do in TaSe₂, though a real gap may also be wider."]}, "run_times": {"this_property": ["Our DFT code, r²SCAN single point with density of states (14 atoms, 6×6×6 k-mesh, 11×11×11 k-mesh for the density of states, spin-polarised): 2.0 min on 16 vCPUs (AMD EPYC)."]}}